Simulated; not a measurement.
{"material": "amorphous Nb₀.₆Y₀.₄O₁.₈N₀.₂ on 4H-SiC", "family": "amorphous insulators on GaN and silicon carbide", "design": {"channel": "4H-SiC", "host": "Nb", "guest": "Y", "share": 0.4, "nitrogen": 0.1}, "what": "one cell of amorphous Nb₀.₆Y₀.₄O₁.₈N₀.₂", "formula": "Nb21Y14N7O63", "method": "Quenched from the melt with the learned potential PET-MAD, which also gave the vibrations, and relaxed with its cell in r²SCAN (our DFT code). The gap with vibrations is from one snapshot, so its difference from the gap at rest is noisy. A gap is at Γ. It passes over one filled level for every 20 anions, and up to as many empty ones that are spread over fewer than ten atoms. The optical permittivity is from r²SCAN in VASP.", "check_against_measurements": {"summary": "Barriers for holes were compared with 18 photoemission values from three groups, mostly of simple oxides on GaN. A change of insulator within one group's values was 0.63 eV off, against 1.03 eV for predicting no change, but among the metal oxides alone it was hardly better than predicting no change. Barriers for electrons failed the same check (1.6 eV off, no better than no change), and oxynitrides, the interface's own dipole and the other properties are unchecked.", "properties": {"barrier for holes": {"bar": "missed, with an error in a change of 0.63 eV, where 0.5 was allowed and predicting no change gives 1.03", "least_change_taken_as_resolved": "0.65 eV"}}, "failed": {"barrier for electrons": "an error in a change of 1.63 eV, against a bar of 0.50 and 1.60 for predicting no change"}}, "known_limit": "Against 12 measured cases on GaN and SiC, ten of this method's conduction edges were within about 0.8 eV, as often high as low. MgO's was about 3 eV too low, and that of an oxide of Al and Ti 1.5 eV too high. So a change in the barrier for electrons between insulators was no better than predicting none.", "caveats": ["By our own rule, a cell is partly crystallised if its cations' strongest Bragg peak is over half a perfect crystal's. Glassy ones have 0.15 to 0.4 of it, and some lie between.", "The hybrid's gaps of these glasses can miss those of real films by about 2 eV either way. Silica's is 9.9 eV against a measured 8.9 (Afanas'ev and Stesmans, 2000), and MgO's barriers on GaN are 2.3 eV for holes and 0.1 for electrons, against a measured 1.2 and 2.8 (Supardan and colleagues, 2019)."], "quench_ps": 14.1, "partly_crystallised": false, "gap_ev": {"r2scan": 3.301, "hse06": 4.212, "dielectric_dependent_pbe0": 4.909, "dielectric_dependent_pbe0_with_vibrations": 4.739}, "cations": {"Nb": {"anions_around": 5.286, "median_bond_angstrom": 1.949}, "Y": {"anions_around": 7.0, "median_bond_angstrom": 2.327}}, "largest_force_left_ev_angstrom": 0.061, "structure_from_learned_potential": {"lattice_angstrom": [[11.855, 0.0, 0.0], [0.0, 11.855, 0.0], [0.0, 0.0, 11.855]], "sites_fractional": [["O", 0.3359, 0.5164, 0.7152], ["O", 0.9492, 0.0264, 0.5339], ["O", 0.8506, 0.1437, 0.8367], ["O", 0.5599, 0.1606, 0.3315], ["O", 0.9927, 0.7128, 0.0068], ["O", 0.2583, 0.3584, 0.0291], ["Nb", 0.2154, 0.2604, 0.5806], ["Nb", 0.6303, 0.9335, 0.017], ["Y", 0.1963, 0.0277, 0.0173], ["Nb", 0.258, 0.7664, 0.9079], ["Nb", 0.016, 0.8175, 0.134], ["Nb", 0.2735, 0.5247, 0.0521], ["Nb", 0.5398, 0.4795, 0.1964], ["N", 0.2427, 0.5629, 0.2025], ["O", 0.2724, 0.1546, 0.2023], ["O", 0.3537, 0.7147, 0.5995], ["Nb", 0.1417, 0.9046, 0.735], ["N", 0.4389, 0.4732, 0.0603], ["O", 0.7175, 0.2237, 0.0042], ["Y", 0.3435, 0.9095, 0.487], ["O", 0.61, 0.1314, 0.7762], ["O", 0.0765, 0.1675, 0.0162], ["Y", 0.6691, 0.1993, 0.1822], ["Nb", 0.1853, 0.1424, 0.3491], ["O", 0.1957, 0.137, 0.6951], ["O", 0.4097, 0.0131, 0.6858], ["O", 0.7752, 0.9731, 0.9967], ["O", 0.641, 0.8799, 0.2958], ["O", 0.3496, 0.9543, 0.1215], ["O", 0.5347, 0.9402, 0.5162], ["Y", 0.2998, 0.768, 0.2061], ["Nb", 0.7733, 0.3273, 0.5878], ["O", 0.0829, 0.4764, 0.0531], ["Y", 0.0934, 0.3018, 0.1312], ["O", 0.1033, 0.203, 0.4857], ["O", 0.3968, 0.384, 0.2767], ["N", 0.6814, 0.3848, 0.2085], ["O", 0.6072, 0.3297, 0.5658], ["Nb", 0.3382, 0.123, 0.7664], ["O", 0.0482, 0.1569, 0.2719], ["O", 0.0209, 0.9662, 0.0845], ["N", 0.1124, 0.5822, 0.5751], ["O", 0.282, 0.4037, 0.5157], ["Y", 0.4852, 0.2987, 0.4292], ["O", 0.146, 0.754, 0.7863], ["O", 0.8784, 0.8015, 0.1993], ["O", 0.1909, 0.8283, 0.0386], ["Nb", 0.0103, 0.5688, 0.9498], ["O", 0.2038, 0.9969, 0.3777], ["O", 0.5617, 0.4659, 0.3717], ["Nb", 0.407, 0.2883, 0.9956], ["O", 0.7346, 0.0532, 0.4422], ["O", 0.5152, 0.5569, 0.5912], ["Y", 0.8924, 0.1369, 0.386], ["O", 0.5098, 0.6319, 0.2297], ["O", 0.315, 0.2001, 0.4551], ["O", 0.7706, 0.965, 0.6804], ["N", 0.34, 0.1541, 0.9284], ["O", 0.5852, 0.7717, 0.6778], ["O", 0.9041, 0.3239, 0.1164], ["Nb", 0.0099, 0.4855, 0.6425], ["O", 0.3725, 0.2594, 0.6827], ["O", 0.5576, 0.9305, 0.8843], ["O", 0.1922, 0.6066, 0.9298], ["O", 0.3234, 0.5801, 0.4228], ["O", 0.4252, 0.005, 0.3327], ["Nb", 0.8948, 0.0497, 0.6742], ["Y", 0.5145, 0.4035, 0.7176], ["Nb", 0.6043, 0.9975, 0.3872], ["Y", 0.7524, 0.4853, 0.383], ["N", 0.8597, 0.4625, 0.5708], ["O", 0.6922, 0.6539, 0.3855], ["Nb", 0.7137, 0.2186, 0.8468], ["Y", 0.7148, 0.7235, 0.2195], ["O", 0.8224, 0.1155, 0.2149], ["Nb", 0.2736, 0.5686, 0.5824], ["O", 0.7156, 0.3509, 0.755], ["Nb", 0.4812, 0.6665, 0.7067], ["O", 0.0031, 0.9762, 0.7694], ["O", 0.8531, 0.5418, 0.2345], ["O", 0.1938, 0.9072, 0.5932], ["Nb", 0.2694, 0.4597, 0.3247], ["O", 0.5683, 0.0357, 0.1278], ["O", 0.5116, 0.3208, 0.8857], ["Nb", 0.8056, 0.4486, 0.1202], ["N", 0.2481, 0.9377, 0.8497], ["O", 0.8642, 0.5153, 0.9776], ["O", 0.1588, 0.3516, 0.3072], ["O", 0.7908, 0.2953, 0.4279], ["O", 0.3847, 0.7856, 0.3648], ["O", 0.101, 0.3555, 0.652], ["Y", 0.8998, 0.1112, 0.0422], ["O", 0.6209, 0.783, 0.062], ["O", 0.1195, 0.7862, 0.2436], ["O", 0.8654, 0.2094, 0.6292], ["Y", 0.5088, 0.6528, 0.4212], ["Y", 0.5267, 0.6379, 0.9832], ["Nb", 0.417, 0.0728, 0.1955], ["O", 0.4042, 0.7381, 0.8414], ["O", 0.9983, 0.5395, 0.7912], ["O", 0.3532, 0.6833, 0.0408], ["O", 0.5489, 0.5645, 0.8152], ["O", 0.4762, 0.227, 0.1239], ["O", 0.6615, 0.5599, 0.093], ["Y", 0.5892, 0.9564, 0.7017]]}, "structure_after_r2scan": {"lattice_angstrom": [[11.59, 0.201, -0.188], [0.201, 12.441, -0.317], [-0.188, -0.317, 11.568]], "sites_fractional": [["O", 0.3335, 0.4962, 0.7212], ["O", 0.9533, 0.0123, 0.5185], ["O", 0.8267, 0.1226, 0.8242], ["O", 0.5397, 0.1702, 0.3286], ["O", 0.0019, 0.7181, 0.0215], ["O", 0.2587, 0.3561, 0.0243], ["Nb", 0.2217, 0.2673, 0.5728], ["Nb", 0.6366, 0.9291, 0.033], ["Y", 0.1981, 0.0217, 0.022], ["Nb", 0.2493, 0.7613, 0.9264], ["Nb", 0.018, 0.8243, 0.1504], ["Nb", 0.2664, 0.518, 0.0484], ["Nb", 0.5339, 0.4842, 0.206], ["N", 0.2323, 0.5545, 0.2016], ["O", 0.2676, 0.1482, 0.1838], ["O", 0.3227, 0.6986, 0.6377], ["Nb", 0.1418, 0.8833, 0.7363], ["N", 0.4403, 0.4684, 0.0563], ["O", 0.7072, 0.2006, 0.0053], ["Y", 0.3396, 0.9419, 0.4841], ["O", 0.579, 0.1302, 0.7577], ["O", 0.0712, 0.1549, 0.0042], ["Y", 0.6768, 0.2085, 0.2019], ["Nb", 0.184, 0.1484, 0.3344], ["O", 0.2359, 0.1616, 0.6771], ["O", 0.4016, 0.0125, 0.6858], ["O", 0.7863, 0.9502, 0.0134], ["O", 0.6349, 0.8629, 0.314], ["O", 0.3926, 0.991, 0.0683], ["O", 0.5366, 0.9781, 0.5114], ["Y", 0.2978, 0.7315, 0.2381], ["Nb", 0.7787, 0.317, 0.5845], ["O", 0.0784, 0.4715, 0.0398], ["Y", 0.0885, 0.2986, 0.1111], ["O", 0.1, 0.2118, 0.4768], ["O", 0.3961, 0.3836, 0.2717], ["N", 0.6774, 0.392, 0.2033], ["O", 0.6168, 0.3528, 0.5635], ["Nb", 0.398, 0.1523, 0.7468], ["O", 0.045, 0.173, 0.2559], ["O", 0.0287, 0.9651, 0.0993], ["N", 0.1066, 0.5679, 0.5736], ["O", 0.2898, 0.4037, 0.4986], ["Y", 0.4744, 0.3062, 0.439], ["O", 0.1322, 0.7454, 0.7953], ["O", 0.8777, 0.8073, 0.2111], ["O", 0.2086, 0.8321, 0.0684], ["Nb", 0.003, 0.577, 0.9562], ["O", 0.1911, 0.0106, 0.3692], ["O", 0.5547, 0.4736, 0.3779], ["Nb", 0.4133, 0.2946, 0.9902], ["O", 0.7362, 0.0615, 0.4073], ["O", 0.4947, 0.5618, 0.5968], ["Y", 0.9039, 0.1384, 0.388], ["O", 0.4894, 0.634, 0.2399], ["O", 0.3148, 0.2011, 0.4381], ["O", 0.7667, 0.9574, 0.6554], ["N", 0.3484, 0.175, 0.9005], ["O", 0.555, 0.7738, 0.6515], ["O", 0.8979, 0.3337, 0.0982], ["Nb", 0.0126, 0.4801, 0.6487], ["O", 0.4077, 0.2754, 0.6426], ["O", 0.5762, 0.9405, 0.888], ["O", 0.1839, 0.6044, 0.9325], ["O", 0.313, 0.5852, 0.4234], ["O", 0.4196, 0.0005, 0.311], ["Nb", 0.8927, 0.0381, 0.6584], ["Y", 0.5208, 0.4198, 0.7208], ["Nb", 0.6005, 0.9999, 0.3693], ["Y", 0.7502, 0.4814, 0.3957], ["N", 0.8623, 0.4452, 0.5749], ["O", 0.6936, 0.6461, 0.3969], ["Nb", 0.6953, 0.2065, 0.8461], ["Y", 0.721, 0.721, 0.2361], ["O", 0.8348, 0.1247, 0.2086], ["Nb", 0.2724, 0.5582, 0.5878], ["O", 0.7253, 0.3269, 0.7594], ["Nb", 0.4706, 0.6738, 0.7178], ["O", 0.0069, 0.9746, 0.7596], ["O", 0.8631, 0.5295, 0.2556], ["O", 0.205, 0.8961, 0.5974], ["Nb", 0.2644, 0.4561, 0.3242], ["O", 0.5994, 0.0332, 0.1636], ["O", 0.5219, 0.3185, 0.8756], ["Nb", 0.8055, 0.4568, 0.1265], ["N", 0.2418, 0.9116, 0.8635], ["O", 0.8541, 0.5401, 0.9951], ["O", 0.1549, 0.3546, 0.2931], ["O", 0.7835, 0.2884, 0.4174], ["O", 0.3847, 0.7937, 0.3956], ["O", 0.1114, 0.3583, 0.6608], ["Y", 0.8985, 0.0946, 0.038], ["O", 0.6207, 0.7853, 0.0699], ["O", 0.1183, 0.7833, 0.2646], ["O", 0.867, 0.1907, 0.6116], ["Y", 0.5095, 0.6599, 0.4364], ["Y", 0.5242, 0.6406, 0.9997], ["Nb", 0.4272, 0.0863, 0.1853], ["O", 0.4037, 0.7373, 0.8622], ["O", 0.9822, 0.5454, 0.7956], ["O", 0.3451, 0.6697, 0.0528], ["O", 0.5566, 0.5779, 0.8208], ["O", 0.4853, 0.2216, 0.1107], ["O", 0.6591, 0.5699, 0.118], ["Y", 0.5867, 0.9474, 0.6973]]}, "run_times": ["r²SCAN and HSE06 on the channel's crystal in our DFT code (8 atoms): 8 s on 16 vCPUs (Intel Xeon).", "melt, quench and vibrations of the glass with PET-MAD, 6 runs (105 atoms): 1,678 to 1,770 s each on 4 vCPUs (AMD EPYC).", "r²SCAN relaxation of the glass in our DFT code, 6 runs (105 atoms): 185 to 627 s each on 16 vCPUs (AMD EPYC, Intel Xeon).", "levels of the glass in our DFT code, once with HSE06 and twice with dielectric-dependent PBE0, 6 runs (105 atoms): 272 to 821 s each on 16 vCPUs (AMD EPYC, Intel Xeon).", "melt and quench of the insulator on the channel with PET-MAD, 10 runs (275 atoms): 678 to 1,442 s each on 16 vCPUs (AMD EPYC, Intel Xeon).", "r²SCAN relaxation of the stack in our DFT code, 10 runs (371 atoms): 176 to 492 s each on 16 vCPUs (AMD EPYC, Intel Xeon)."]}